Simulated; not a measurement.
{"formula": "Sr3Cu2Sb4", "space_group": "C2/m", "property": "orbital make-up of the electronic states", "method": {"name": "r²SCAN+rVV10, with Löwdin's projections of the states", "program": "our DFT code", "known_error": "In our tests on 61 crystals, our DFT code and VASP agreed within 0.05 eV on a centre and 1 point on a share nine times in ten, but another choice of orbitals often changes a share by 10 to 60% of itself, and typically moves a centre by 0.1 eV, or by 0.3 for an early metal's d and 0.7 for a metal's p."}, "notes": ["Our DFT code projects the states on free atoms' orbitals, made orthogonal by Löwdin's method, and our own script averages over energy, so counts and shares are approximate.", "A shell's centre is the mean energy of the middle 80% of its filled states, over all its element's atoms, and its marks are the means around their 10% and 90% points. Its count includes its share of the bonds, so a formally empty shell has one too.", "Energies are from the Fermi level, and states are counted down to −12 eV, or −17 for Sb 5s and Sb 5p. A shell may have gaps between its marks, so its centre is a mean and needn't be a level. Weight in a distant band can pull a mark far out, and the centre too.", "Densities of states are of both spins, and are converged to about 5%, except beside narrow peaks and in dips. Those at the Fermi level are averaged over about 0.1 eV, so beside a steep edge they take in its tail.", "The rest of the states lies in shells that aren't named, such as most elements' outer s, or in no orbital, as between the atoms. Most metals' empty p shells aren't projected on, so their neighbours' counts and shares take in part of that weight.", "The empty d shell of Sr is projected on for the shares, and not for the counts.", "The d shell of Sr is wide enough to take in part of the neighbours' states, so its weight at the Fermi level can be too high.", "These states are calculated without spin–orbit coupling, which would split Sb 5p."], "caution": "The crystal's structure or ground state is in some doubt; see the notes after the results.", "structure": {"cell": {"a": 12.377, "b": 4.563, "c": 9.35, "beta": 104.44}, "sites": [["Sr", "2a", 0, 0, 0], ["Sr", "4i", 0.3534, 0, 0.3365], ["Cu", "4i", 0.3763, 0, 0.7144], ["Sb", "4i", 0.0794, 0, 0.3699], ["Sb", "4i", 0.2876, 0, 0.9288]], "relaxed_in": "r²SCAN+rVV10", "starting_structure": "a calculated one from the Alexandria database"}, "values": {"filled_shells": {"Cu 3d": {"electrons_per_atom": 9.8, "centre_eV": -3.35, "lower_mark_eV": -4.1, "upper_mark_eV": -2.4}, "Sb 5s": {"electrons_per_atom": 1.7, "centre_eV": -9.67, "lower_mark_eV": -11.4, "upper_mark_eV": -5.5}, "Sb 5p": {"electrons_per_atom": 4.3, "centre_eV": -2.89, "lower_mark_eV": -5.2, "upper_mark_eV": -0.9}}, "states_at_the_fermi_level_per_eV_per_atom": 0.011, "mean_states_per_eV_per_atom_in_ranges_from_the_fermi_level": {"−1.5 to 0 eV": 0.41, "−0.3 to 0 eV": 0.076, "0 to 0.3 eV": 0.1, "0 to 1.5 eV": 0.43}, "shares_at_the_fermi_level_percent": {"Sb 5p": 44, "Sr 4d": 30, "Sb 5s": 7, "Cu 3d": 5, "the rest": 13}, "states_at_the_fermi_level_per_eV_per_atom_of_its_element": {"Sr 4d": 0.01, "Cu 3d": 0.002, "Sb 5s": 0.002, "Sb 5p": 0.011}}, "ground_state": {"method": "r²SCAN+rVV10", "program": "our DFT code", "energy_above_hull_meV_per_atom": 85, "magnetic_order": "none"}, "notes_on_the_results": {"notes": ["Within 1.5 eV of the Fermi level the density of states, per eV and atom and averaged over about 0.1 eV, is highest (0.88) at −1.45 eV. Within 1.5 eV of the Fermi level it is lowest (0.011) at the Fermi level.", "The remaining notes are on the crystal's structure and ground state.", "The ground state's bands, in r²SCAN+rVV10, touch or overlap only slightly, and that functional can close a real gap."]}, "run_times": {"this_property": ["Our DFT code, r²SCAN+rVV10 single point with density of states, 2 runs (9 atoms, 196 k-points, 2,048-point k-mesh for the density of states): 45 to 85 s each on 16 vCPUs.", "Of these, the runs added for the analysis of the shells (methods run: r²SCAN+rVV10) used 23 vCPU-minutes.", "Of these, the runs added for the analysis of the Fermi level (methods run: r²SCAN+rVV10) used 12 vCPU-minutes.", "A calculation may also rest on runs that weren't added for it."]}}